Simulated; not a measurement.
{"formula": "CaLaPd", "space_group": "P2_1/c", "property": "Bader charges", "method": {"name": "r²SCAN, with Bader's analysis of the density", "program": "our DFT code", "known_error": "In our tests on over 100 crystals, our DFT code's and VASP's mean charges of an element differed by 0.01 e in the median, and by about 0.3 e at most, in perchlorates, where our DFT code's match a calculation with all the electrons."}, "notes": ["A Bader charge is not an oxidation state: in a salt it's usually smaller, and in an alloy it also counts how the atoms share the space.", "Our own script averages the atoms' charges, and gives any maximum of the density on a bond between two like atoms of a non-metal or metalloid to those atoms.", "Electrons between the atoms, as in an electride, count as an atom's unless the density has a maximum there."], "values": {"mean_charges_e": {"Ca": 1.19, "La": 0.62, "Pd": -1.81}, "mean_basin_volumes_Å3": {"Ca": 19.7, "La": 38.3, "Pd": 35.6}}, "structure": {"cell": {"a": 7.051, "b": 7.298, "c": 7.335, "beta": 97.24}, "sites": [["Ca", "4e", 0.1796, 0.1735, 0.3395], ["La", "4e", 0.3194, 0.6876, 0.4805], ["Pd", "4e", 0.4398, 0.0406, 0.687]], "relaxed_in": "r²SCAN", "starting_structure": "a calculated one from the Alexandria database"}, "ground_state": {"method": "r²SCAN", "program": "our DFT code", "energy_above_hull_meV_per_atom": 63, "magnetic_order": "none"}, "run_times": {"this_property": ["Our DFT code, r²SCAN single point with Bader charges (12 atoms, 240 k-points): 24 s on 16 vCPUs (Intel Xeon)."]}}